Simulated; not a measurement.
{"formula": "Cs3NaZn2H8", "space_group": "P-3m1", "property": "electric field gradients and quadrupole couplings", "method": {"name": "r²SCAN", "program": "dft", "known_error": "In our tests on 74 crystals, 83 quadrupole couplings of various elements lay typically 10% from the measured ones, and within 25% four times in five, though small ones can be far off."}, "notes": ["The gradients are for atoms at rest. Vzz is the tensor's principal value of largest size. A coupling is the size of eQVzz/h, for the isotope's tabulated quadrupole moment Q (Stone, IAEA, INDC(NDS)-0833, 2021). A site's number counts its element's sites in the structure's order.", "Our tests had no ²H.", "The remaining notes are on the crystal's structure and ground state.", "The gap in r²SCAN is typically 20 to 30% too narrow, by our tests."], "values": {"sites": {"Cs1": {"Vzz_1e21_V_per_m2": -0.69, "asymmetry": 0.0, "isotope": "133Cs", "quadrupole_coupling_size_MHz": 0.057, "highest_NQR_line_MHz": 0.012}, "Cs2": {"Vzz_1e21_V_per_m2": 3.46, "asymmetry": 0.0, "isotope": "133Cs", "quadrupole_coupling_size_MHz": 0.287, "highest_NQR_line_MHz": 0.062}, "Na": {"Vzz_1e21_V_per_m2": 0.107, "asymmetry": 0.0, "Vzz_axis": "along c", "isotope": "23Na", "quadrupole_coupling_size_MHz": 0.27, "highest_NQR_line_MHz": 0.135}, "Zn": {"Vzz_1e21_V_per_m2": -2.85, "asymmetry": 0.0, "isotope": "67Zn", "quadrupole_coupling_size_MHz": 8.42, "highest_NQR_line_MHz": 2.53}, "H1": {"Vzz_1e21_V_per_m2": 0.83, "asymmetry": 0.0, "isotope": "2H", "quadrupole_coupling_size_MHz": 0.058, "highest_NQR_line_MHz": 0.043}, "H2": {"Vzz_1e21_V_per_m2": 0.69, "asymmetry": 0.09, "isotope": "2H", "quadrupole_coupling_size_MHz": 0.048, "highest_NQR_line_MHz": 0.037}}}, "structure": {"cell": {"a": 6.13, "c": 8.225}, "sites": [["Cs", "1a", 0, 0, 0], ["Cs", "2d", "1/3", "2/3", 0.3025], ["Na", "1b", 0, 0, 0.5], ["Zn", "2d", "1/3", "2/3", 0.7376], ["H", "2d", "1/3", "2/3", 0.9347], ["H", "6i", 0.1867, 0.8133, 0.6645]], "relaxed_in": "r²SCAN", "starting_structure": "a calculated one from the Alexandria database"}, "ground_state": {"method": "r²SCAN", "program": "dft", "energy_above_hull_meV_per_atom": 6, "magnetic_order": "none"}, "run_times": {"this_property": ["r²SCAN single point with electric field gradients (14 atoms, 144 k-points): 8 s on 4 vCPUs (AMD EPYC)."]}}